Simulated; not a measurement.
{"formula": "ScIrAl2", "space_group": "Cmcm", "property": "relaxed structure and formation energy", "method": {"name": "r²SCAN", "program": "dft", "known_error": "On alloys and other crystals with few anions or none in our tests, it missed measured formation enthalpies by 0.05 eV per atom and volumes by 1.5% on average. Its competing phases and elements may have used any of our builds. Put on one zero, their energies agreed within 0.13 meV per atom in nine of ten, but about one magnetic run in fifty ended in another state."}, "notes": ["A learned potential took the relaxation's first steps, and DFT finished it. No distortion of lower symmetry was looked for, except any that an order of spins or orbitals brings, so the crystal may be unstable against one.", "The values with spin–orbit coupling rest on a further run, with no atom moved. All the others leave it out.", "The hull is built from a list of measured and predicted phases of these elements, in the same method. Most of those were relaxed by a learned potential and then loosely by DFT, which in a few left the potential's cell as it was.", "In our tests the cohesive energies of 22 transition metals missed by 0.4 eV per atom on average, and a compound carries its elements' errors in proportion.", "The states at the Fermi level are averaged over about 0.1 eV.", "The formation energy is relative to hcp Sc (ferromagnetic in r²SCAN, unlike the real metal; the moments lower that metal by about 40 meV per Sc atom), fcc Ir and fcc Al.", "Our list of phases has no other structure of this formula, so none was compared."], "structure": {"cell": {"a": 4.107, "b": 9.554, "c": 7.025}, "sites": [["Sc", "4c", 0, 0.0701, 0.25], ["Ir", "4c", 0, 0.7871, 0.25], ["Al", "8f", 0, 0.353, 0.0529]], "relaxed_in": "r²SCAN", "before_relaxation": {"source": "a calculated one from the Alexandria database", "space_group": "Cmcm", "cell": {"a": 4.142, "b": 9.584, "c": 7.019}, "sites": [["Sc", "4c", 0, 0.0717, 0.25], ["Ir", "4c", 0, 0.7876, 0.25], ["Al", "8f", 0, 0.3558, 0.0528]]}}, "values": {"formation_energy_eV_per_atom": -0.905, "energy_above_hull_meV_per_atom": 75, "cohesive_energy_eV_per_atom": 5.49, "band_gap_eV": 0.0, "states_at_fermi_level_per_eV_per_atom": 0.56, "unenhanced_sommerfeld_coefficient_mJ_per_K2_per_mol_of_atoms": 1.31, "density_g_per_cm3": 7.02, "volume_Å3_per_atom": 17.23, "magnetic_order": "none", "formation_energy_with_spin_orbit_eV_per_atom": -0.902, "band_gap_with_spin_orbit_eV": 0.0, "states_at_fermi_level_with_spin_orbit_per_eV_per_atom": 0.54, "dimensions_of_bonding": 3, "is_polar": false, "nearest_neighbours_Å": {"Ir–Al": 2.51, "Sc–Ir": 2.7}, "neighbours": {"Sc": "3 Ir (1 at 2.70 and 2 at 2.92 Å) and 10 Al (2 at 3.04, 4 at 3.05 and 4 at 3.23 Å)", "Ir": "6 Al (2 at 2.51 and 4 at 2.56 Å) and 3 Sc (1 at 2.70 and 2 at 2.92 Å)", "Al": "3 Ir (1 at 2.51 and 2 at 2.56 Å), 4 Al (1 at 2.77, 1 at 2.91 and 2 at 2.94 Å) and 5 Sc (1 at 3.04, 2 at 3.05 and 2 at 3.23 Å)"}, "shortest_distances_of_other_pairs_Å": {"Sc–Sc": 3.76}, "lowest_mixture_of_other_formulas": [{"formula": "Sc6Ir5Al7", "space_group": "P6_3/mcm", "share_of_atoms": 0.562, "formation_energy_eV_per_atom": -1.045, "structure_is_from": "OQMD"}, {"formula": "Sc2Ir3Al9", "space_group": "Cmcm", "share_of_atoms": 0.438, "formation_energy_eV_per_atom": -0.897, "structure_is_by_analogy": true}], "energy_above_that_mixture_meV_per_atom": 75}, "notes_on_the_results": {"notes": ["No lower state came from starting with parallel or opposed spins."]}, "run_times": {"relaxation_and_ground_state": ["The learned potential PET-MAD, first guess at the structure, which DFT may not use (8 atoms): 12 s on 4 vCPUs (AMD EPYC).", "r²SCAN single point, 8 runs (8 atoms): from 11 s (240 k-points, light settings) to 32 s (240 k-points, spin-polarised, light settings) on 4 vCPUs (Intel Xeon), summing to 2.4 min.", "r²SCAN single point, 4 runs (16 atoms, spin-polarised, light settings): from 10 s (120 k-points) to 21 s (150 k-points) on 16 vCPUs (Intel Xeon), summing to 62 s.", "r²SCAN relaxation (8 atoms, 288 k-points, 5 steps): 9 s on 16 vCPUs (Intel Xeon).", "r²SCAN single point with band energies (8 atoms, 320 k-points, bands at 286 k-points): 9 s on 16 vCPUs (Intel Xeon).", "r²SCAN single point with density of states (8 atoms, 144 k-points, 1,152-point k-mesh for the density of states): 15 s on 4 vCPUs (Intel Xeon).", "r²SCAN+SOC single point with density of states (8 atoms, 144 k-points, 1,152-point k-mesh for the density of states): 16 s on 16 vCPUs (Intel Xeon).", "Together these used 37 vCPU-minutes."]}}